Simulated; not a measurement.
{"formula": "LiMgPtSn", "space_group": "F-43m", "property": "relaxed structure and formation energy", "method": {"name": "r²SCAN", "program": "our DFT code", "known_error": "On alloys and other crystals with few anions or none in our tests, it missed measured formation enthalpies by 0.05 eV per atom and volumes by 1.5% on average. Its competing phases and elements may have used one too. Put on one zero, their energies agreed within 0.13 meV per atom in nine of ten, but about one magnetic run in fifty ended in another state."}, "notes": ["A learned potential took the relaxation's first steps, and DFT finished it. No distortion of lower symmetry was looked for, except any that an order of spins or orbitals brings, so the crystal may be unstable against one.", "The values with spin–orbit coupling rest on a further run, with no atom moved. All the others leave it out. In our tests on six compounds, our DFT code and VASP differed by 0.01 eV per atom on average in the coupling's effect on the formation energy.", "The hull is built from a list of measured and predicted phases of these elements, in the same method. Most of those were relaxed by a learned potential and then loosely by DFT, which in a few left the potential's cell as it was.", "In our tests the cohesive energies of 22 transition metals missed by 0.4 eV per atom on average, and a compound carries its elements' errors in proportion.", "The states at the Fermi level are averaged over about 0.1 eV.", "The formation energy is relative to bcc Li, hcp Mg, fcc Pt and grey Sn.", "Our list of phases has no other structure of this formula, so none was compared.", "r²SCAN puts grey tin, the reference for Sn, about 0.1 eV per atom too far below white tin, the metal (against the real difference in Mehl et al., arXiv:2010.07168). So a metal's formation energy can be about 0.1 eV too high for each Sn atom, as our fit to measured intermetallics also finds, with a wide scatter. That changes its energy above the hull only where elemental Sn is a competing phase."], "values": {"formation_energy_eV_per_atom": -0.708, "energy_above_hull_meV_per_atom": 0, "cohesive_energy_eV_per_atom": 3.77, "band_gap_eV": 0.0, "states_at_fermi_level_per_eV_per_atom": 0.26, "unenhanced_sommerfeld_coefficient_mJ_per_K2_per_mol_of_atoms": 0.61, "density_g_per_cm3": 8.59, "volume_Å3_per_atom": 16.68, "magnetic_order": "none", "formation_energy_with_spin_orbit_eV_per_atom": -0.694, "band_gap_with_spin_orbit_eV": 0.0, "states_at_fermi_level_with_spin_orbit_per_eV_per_atom": 0.25, "dimensions_of_bonding": 3, "is_polar": false, "nearest_neighbours_Å": {"Li–Mg": 2.79, "Li–Sn": 2.79, "Mg–Pt": 2.79}, "neighbours": {"Li": "4 Mg at 2.79 Å, 4 Sn at 2.79 Å and 6 Pt at 3.22 Å", "Mg": "4 Pt at 2.79 Å, 4 Li at 2.79 Å and 6 Sn at 3.22 Å", "Pt": "4 Mg at 2.79 Å, 4 Sn at 2.79 Å and 6 Li at 3.22 Å", "Sn": "4 Li at 2.79 Å, 4 Pt at 2.79 Å and 6 Mg at 3.22 Å"}, "lowest_mixture_of_other_formulas": [{"formula": "MgPtSn", "space_group": "F-43m", "share_of_atoms": 0.409, "formation_energy_eV_per_atom": -0.731, "structure_is_from": "OQMD"}, {"formula": "Li2Mg3Pt2Sn", "space_group": "P-4m2", "share_of_atoms": 0.303, "formation_energy_eV_per_atom": -0.685, "structure_is_by_analogy": true}, {"formula": "Li2PtSn", "space_group": "F-43m", "share_of_atoms": 0.151, "formation_energy_eV_per_atom": -0.686, "structure_is_from": "the Materials Project"}, {"formula": "Li13Sn5", "space_group": "P-3m1", "share_of_atoms": 0.136, "formation_energy_eV_per_atom": -0.439, "structure_is_from": "the Materials Project"}], "energy_above_that_mixture_meV_per_atom": -38}, "measured": ["Measured at an unlisted temperature: a = 6.397 Å (Zeitschrift für Naturforschung B 35, 1341, 1980; COD 7221110). The relaxed volume is 2.0% larger.", "Measured: volume 16.36 Å³/atom (diffraction)."], "structure": {"cell": {"a": 6.439}, "sites": [["Li", "4a", 0, 0, 0], ["Mg", "4c", 0.25, 0.25, 0.25], ["Pt", "4b", 0.5, 0.5, 0.5], ["Sn", "4d", 0.75, 0.75, 0.75]], "relaxed_in": "r²SCAN", "before_relaxation": {"source": "a measured one from the Crystallography Open Database", "space_group": "F-43m", "cell": {"a": 6.397}, "sites": [["Li", "4a", 0, 0, 0], ["Mg", "4c", 0.25, 0.25, 0.25], ["Pt", "4b", 0.5, 0.5, 0.5], ["Sn", "4d", 0.75, 0.75, 0.75]]}}, "notes_on_the_results": {"notes": ["The relaxed crystal is itself among the listed phases, one from the Materials Project, and the Materials Project or the COD lists a sample in its space group.", "No moments survive from a start with parallel spins."]}, "run_times": {"relaxation_and_ground_state": ["Our DFT code, r²SCAN single point, 3 runs (4 atoms): from 5 s (8×8×8 k-mesh, light settings) to 6 s (8×8×8 k-mesh, spin-polarised, light settings) on 4 vCPUs (AMD EPYC), summing to 17 s.", "Our DFT code, r²SCAN relaxation, 2 runs (4 atoms, 4 steps): 8 s (8×8×8 k-mesh) and 15 s (15×15×15 k-mesh) on 4 vCPUs (AMD EPYC).", "Our DFT code, r²SCAN single point with band energies (4 atoms, 9×9×9 k-mesh, bands at 132 k-points): 8 s on 4 vCPUs (AMD EPYC).", "Our DFT code, r²SCAN single point with density of states (4 atoms, 13×13×13 k-mesh): 9 s on 4 vCPUs (AMD EPYC).", "Our DFT code, r²SCAN+SOC single point with density of states (4 atoms, 13×13×13 k-mesh): 7 s on 16 vCPUs (AMD EPYC).", "Together these used 5.7 vCPU-minutes."]}}